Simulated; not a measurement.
{"material": "a (001) superlattice of anatase TiO₂ and SnO₂, with 2 and 1 planes of cations in turn, stress-free", "wanted": "its energy against competing phases", "series": ["a (001) superlattice of anatase TiO₂ and SnO₂, stress-free: the number of planes of each changes", "a (001) superlattice of anatase TiO₂ and another oxide, with 2 and 1 planes of cations in turn, stress-free: that oxide changes", "a (hkl) superlattice of anatase TiO₂ and SnO₂, with 2 and 1 planes of cations in turn, stress-free: the layers' plane changes"], "method": "Plane-wave PAW DFT in VASP 6.6.1 (a patched build, r10), at 0 K and without spin, in a neutral periodic cell, Ti₈Sn₄O₂₄. It has a cutoff of 600 eV, mostly the GW potentials, a correction for Pulay stress, and 16 k-points, moved a quarter of a step off Γ. The learned potential PET-MAD searched for distortions from 34 shaken starts, and PBEsol relaxed its lowest minimum. Each functional relaxed the atoms and the lattice itself, and went on downhill wherever a vibration at Γ was unstable, alone or with a strain, whose stiffness was taken from the learned potential. So only distortions with this cell's period were tried. Each other phase has its own search and relaxations, in a cell and on a k-mesh of its own. HSE06's energies are for the r²SCAN+rVV10 structures, as PBEsol's on a fine k-mesh plus the hybrid's change from it on a coarse one.", "definitions": "A formula unit is that of the undoped host, TiO₂, with its share of any added or missing atoms. Energies have no zero-point or thermal part, and no surfaces. A cell's framework is the bonds of the cations on Ti's sites, up to 1.3 times each one's mean length. The cell counts as its phase while it keeps most of the ideal framework's bonds, gains few others, and keeps roughly its shape, so it may be tilted, distorted, or rebuilt around a dopant. Coordinations are Hoppe's effective ones. Other compounds of these elements, which weren't tried, may lie lower.", "known_errors": ["Against measurements, where the first method is judged by marks that were set beforehand.", "The enthalpy from undoped rutile to anatase, brookite and α-PbO₂-type TiO₂, in r²SCAN+rVV10, PBEsol, the LDA and HSE06: 3 changes are off by 169%, 287%, 240% and 305% of their mean size (mark 50%); the sign is right in 0, 0, 0 and 0 of 3 (mark 100%). That misses.", "No superlattice has a check against measurements.", "No energy of splitting has a check against measurements.", "In four cases, finer k-meshes moved these energies by up to 1.5 meV per formula unit (6% of that difference), and HSE06's by up to 4 meV (1% of that one).", "The learned potential slightly favours polar forms. Of the first 135 cells that were searched again from another seed, two ended lower, by 1 and 4 meV per formula unit. "], "a_formula_unit_could_split_into": {"anatase TiO₂": 0.667, "rutile SnO₂": 0.333}, "its energy over the compounds into which it could split, in meV per formula unit": {"r²SCAN+rVV10": 184.5, "PBEsol": 152.7, "LDA": 173.6, "HSE06": 151.0, "methods_agree_on_the_sign": "yes"}, "each_phase_in_r²SCAN+rVV10": {"anatase": {"space_group": "I4_1/amd", "a_b_c_A": [3.824, 3.824, 9.948], "volume_per_formula_unit_A3": 36.37, "mean_bond_A_and_coordination": {"Ti": [1.961, 6.0], "Sn": [2.027, 5.8]}, "framework's_bonds": {"ideal": 72, "lost": 0, "new": 0}, "largest_shift_from_an_ideal_site_A": 0.15, "HSE06_gap_eV": 3.75}, "anatase TiO₂": {"space_group": "I4_1/amd", "a_b_c_A": [3.775, 3.775, 9.528], "volume_per_formula_unit_A3": 33.94, "mean_bond_A_and_coordination": {"Ti": [1.945, 6.0]}, "framework's_bonds": {"ideal": 48, "lost": 0, "new": 0}, "largest_shift_from_an_ideal_site_A": 0.0, "HSE06_gap_eV": 3.69}, "rutile SnO₂": {"space_group": "P4_2/mnm", "a_b_c_A": [4.747, 4.747, 3.201], "volume_per_formula_unit_A3": 36.07, "mean_bond_A_and_coordination": {"Sn": [2.061, 6.0]}, "framework's_bonds": {"ideal": 48, "lost": 0, "new": 0}, "largest_shift_from_an_ideal_site_A": 0.01, "HSE06_gap_eV": 2.91}}, "run_times": ["a search with the learned potential PET-MAD, 3 runs (24 to 36 atoms): 56 to 134 s each on 16 vCPUs (AMD EPYC, Intel Xeon).", "PBEsol relaxation in VASP, 2 runs (36 atoms): 643 to 1,181 s each on 32 vCPUs (AMD EPYC, Intel Xeon).", "PBEsol forces on displaced atoms in VASP, 3 runs (36 atoms): 892 to 1,362 s each on 32 vCPUs (AMD EPYC, Intel Xeon).", "r²SCAN+rVV10 relaxation in VASP (36 atoms): 2,059 s on 32 vCPUs (AMD EPYC).", "PBEsol permittivity and Born charges by perturbation theory in VASP, 2 runs (36 atoms): 2,413 to 3,166 s each on 32 vCPUs (AMD EPYC).", "r²SCAN+rVV10 forces on displaced atoms in VASP, 4 runs (36 atoms): 763 to 2,185 s each on 32 vCPUs (AMD EPYC, Intel Xeon).", "r²SCAN+rVV10 relaxation under constant forces in VASP (36 atoms): 1,526 s on 32 vCPUs (AMD EPYC).", "r²SCAN+rVV10 levels on a fine mesh in VASP (36 atoms): 416 s on 32 vCPUs (AMD EPYC).", "PBEsol relaxation under constant forces in VASP (36 atoms): 282 s on 32 vCPUs (Intel Xeon).", "PBEsol levels on a fine mesh in VASP, 2 runs (36 atoms): 262 to 356 s each on 32 vCPUs (AMD EPYC).", "LDA relaxation in VASP (36 atoms): 545 s on 32 vCPUs (AMD EPYC).", "LDA forces on displaced atoms in VASP, 2 runs (36 atoms): 1,185 to 1,255 s each on 32 vCPUs (AMD EPYC).", "LDA permittivity and Born charges by perturbation theory in VASP (36 atoms): 3,153 s on 32 vCPUs (AMD EPYC).", "LDA relaxation under constant forces in VASP (36 atoms): 465 s on 32 vCPUs (AMD EPYC).", "LDA levels on a fine mesh in VASP (36 atoms): 200 s on 32 vCPUs (AMD EPYC).", "HSE06 single point in VASP, 3 runs (24 to 36 atoms): 485 to 1,534 s each on 32 vCPUs (AMD EPYC, Intel Xeon).", "dielectric-dependent hybrid single point in VASP (36 atoms): 1,532 s on 32 vCPUs (Intel Xeon).", "PBEsol relaxation in VASP, 4 runs (24 atoms): 154 to 585 s each on 16 vCPUs (AMD EPYC, Intel Xeon).", "PBEsol forces on displaced atoms in VASP, 2 runs (24 atoms): 558 to 758 s each on 16 vCPUs (AMD EPYC).", "r²SCAN+rVV10 relaxation in VASP, 3 runs (24 atoms): 640 to 1,258 s each on 16 vCPUs (AMD EPYC, Intel Xeon).", "PBEsol permittivity and Born charges by perturbation theory in VASP, 2 runs (24 atoms): 895 to 1,533 s each on 16 vCPUs (AMD EPYC).", "r²SCAN+rVV10 forces on displaced atoms in VASP, 3 runs (24 atoms): 772 to 898 s each on 16 vCPUs (AMD EPYC, Intel Xeon).", "LDA relaxation in VASP, 2 runs (24 atoms): 190 to 320 s each on 16 vCPUs (AMD EPYC, Intel Xeon).", "LDA forces on displaced atoms in VASP, 2 runs (24 atoms): 302 to 532 s each on 16 vCPUs (AMD EPYC).", "PBEsol levels on a fine mesh in VASP, 2 runs (24 atoms): 229 to 258 s each on 16 vCPUs (AMD EPYC, Intel Xeon)."]}